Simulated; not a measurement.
{"formula": "AgPdSe2", "space_group": "R-3m", "property": "plasma frequency and Fermi velocity", "method": {"name": "r²SCAN", "program": "The DFT code and BoltzTraP2 26.3.1", "known_error": "In our tests on 28 metals, its plasma frequencies missed the measured ones by 13% in the median and were mostly too high, most of all in the magnets Fe and FeSn, at 1.7 and 2.6 times the measured."}, "notes": ["BoltzTraP2 interpolated the bands from 728 irreducible k-points. The sums over the Fermi surface are at 300 K, without spin–orbit coupling. The plasma frequency is Drude's, unscreened. All electrons are taken to have one mean free path λ, which isn't calculated. Correlations that make electrons heavier are left out."], "structure": {"cell": {"a": 3.743, "c": 19.349}, "sites": [["Ag", "3a", 0, 0, 0], ["Pd", "3b", 0, 0, 0.5], ["Se", "6c", 0, 0, 0.2396]], "relaxed_in": "r²SCAN", "starting_structure": "a calculated one from the Alexandria database"}, "values": {"plasma_frequency_eV": 4.96, "rms_fermi_velocity_1e5_m_per_s": 6.44, "resistivity_times_mean_free_path_1e-16_ohm_m2": 14.0, "lowest_plasma_frequency_eV": 4.26, "highest_plasma_frequency_eV": 5.27, "resistivity_times_mean_free_path_along_best_axis_1e-16_ohm_m2": 12.5, "resistivity_times_mean_free_path_along_worst_axis_1e-16_ohm_m2": 18.0}, "ground_state": {"method": "r²SCAN", "program": "dft", "energy_above_hull_meV_per_atom": 54, "magnetic_order": "none"}, "notes_on_the_results": {"notes": ["The plasma frequency is 5.27 eV in the ab plane and 4.26 along c, with a root mean square of 4.96. On their own k-mesh, these sums have 0.44 states per eV and atom at the Fermi level.", "The resistivity times λ is 12.5 × 10⁻¹⁶ Ω m² in the ab plane and 18.0 along c, with a harmonic mean of 14.0."]}, "run_times": {"this_property": ["r²SCAN single point with band energies, 4 runs (4 atoms, 578 k-points): from 15 s (bands at 132 k-points) to 28 s (bands at 320 k-points) on 4 vCPUs (Intel Xeon), summing to 91 s.", "r²SCAN single point with band energies (4 atoms, 578 k-points, bands at 728 k-points): 5 s on 16 vCPUs (AMD EPYC).", "BoltzTraP2, band interpolation and Boltzmann transport, 3 runs (4 atoms, 4 bands): from 7 s (290 irreducible k-points) to 11 s (728 irreducible k-points) on 4 vCPUs (AMD EPYC), summing to 27 s.", "Together these used 9.2 vCPU-minutes."]}}